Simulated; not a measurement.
{"material": "rock-salt SrO with 4 Be for Sr in 16 formula units, with its cations in a quasi-random order, stress-free", "wanted": "its energy against competing phases", "series": ["rock-salt MO with 4 Be for M in 16 formula units, with its cations in a quasi-random order, stress-free: M changes", "rock-salt SrO with n times 1 Be for Sr, with its cations in a quasi-random order, stress-free: the share changes", "rock-salt SrO with 4 M for Sr in 16 formula units, with its cations in a quasi-random order, stress-free: M changes"], "method": "Plane-wave PAW DFT in VASP 6.6.1 (a patched build, r10 and r13), at 0 K and without spin, in a neutral periodic cell, Sr₁₂Be₄O₁₆. It has a cutoff of 600 eV, mostly the GW potentials, a correction for Pulay stress, and 16 k-points, moved a quarter of a step off Γ. Its cations' order is the one in that cell whose pair correlations are nearest to a random alloy's. The learned potential PET-MAD searched for distortions from 198 shaken starts, and PBEsol relaxed its lowest 2 minima and went on from the lowest. As each Be can leave its site in many ways, the stress-free cell at first had three searches, of which a later one replaced the first only if PBEsol put it 3 meV per formula unit lower. As the cell repeats, its added Be atoms form endless rows of sites under 4 Å apart. Each functional relaxed the atoms and the lattice itself, and went on downhill wherever a vibration at Γ was unstable, alone or with a strain, whose stiffness was taken from the learned potential. So only distortions with this cell's period were tried. PBEsol then relaxed the cell again from the lowest minimum of at least eight more searches, each four times as long as the first and from another seed. None ended in another form of this phase that was clearly lower. Lower forms may remain. Each other phase has its own search and relaxations, in a cell and on a k-mesh of its own. The wurtzite cell had no test of its vibrations in DFT. The wurtzite's search gave more than one form that PBEsol put within 20 meV per formula unit of its lowest, or within 5 meV for each 1% less volume, so r²SCAN+rVV10 and the LDA relaxed each of them. In r²SCAN+rVV10 and the LDA one of the others ended lower. Each such form was then relaxed in the remaining functionals, and each kept its own lowest. HSE06's energies are for the r²SCAN+rVV10 structures, as PBEsol's on a fine k-mesh plus the hybrid's change from it on a coarse one. For the wurtzite cell it has the lower of two: on the form that r²SCAN+rVV10 kept, and on that functional's relaxation of the one that PBEsol had chosen.", "definitions": "A formula unit is that of the undoped host, SrO, with its share of any added or missing atoms. Energies have no zero-point or thermal part, and no surfaces. A cell's framework is the bonds of the cations on Sr's sites, up to 1.3 times each one's mean length. The cell counts as its phase while it keeps most of the ideal framework's bonds, gains few others, and keeps roughly its shape, so it may be tilted, distorted, or rebuilt around a dopant. Coordinations are Hoppe's effective ones. Wurtzite includes its flattened form, in which each atom has five bonds. Other compounds of these elements, which weren't tried, may lie lower.", "known_errors": ["Against measurements, where the first method is judged by marks that were set beforehand.", "Whether (Be,Mg)O films grow as rock salt or as wurtzite, in r²SCAN+rVV10, PBEsol, the LDA and HSE06: it's right in 2, 2, 2 and 2 of 2 (mark 100%). That passes.", "No energy of splitting has a check against measurements.", "In four cases, finer k-meshes moved these energies by up to 1.5 meV per formula unit (6% of that difference), and HSE06's by up to 4 meV (1% of that one).", "A doped cell is one arrangement, and not an average over them. So the arrangement, and the cell's shape, can decide the sign of a change, and of a trend with the share.", "The learned potential slightly favours polar forms. Of the first 135 cells that were searched again from another seed, two ended lower, by 1 and 4 meV per formula unit. "], "doubts": ["Some of these results are doubtful; see the notes after them."], "a_formula_unit_could_split_into": {"rock-salt SrO": 0.75, "wurtzite BeO": 0.25}, "the wurtzite phase's energy over the rock-salt one's, in meV per formula unit": {"r²SCAN+rVV10": 42.7, "PBEsol": 41.3, "LDA": 46.2, "HSE06": 38.6, "methods_agree_on_the_sign": "yes"}, "its energy over the compounds into which it could split, in meV per formula unit": {"r²SCAN+rVV10": 286.9, "PBEsol": 262.7, "LDA": 290.6, "HSE06": 249.2, "methods_agree_on_the_sign": "yes"}, "changes": {"from": "rock-salt SrO, stress-free", "the wurtzite phase's energy over the rock-salt one's, in meV per formula unit": {"r²SCAN+rVV10": -172.1, "PBEsol": -106.3, "LDA": -140.6, "HSE06": -88.3, "methods_agree_on_the_sign": "yes"}}, "each_phase_in_r²SCAN+rVV10": {"rock-salt": {"space_group": "P1", "a_b_c_A": [5.026, 4.978, 5.109], "volume_per_formula_unit_A3": 31.69, "mean_bond_A_and_coordination": {"Be": [1.577, 3.0], "Sr": [2.52, 5.4]}, "framework's_bonds": {"ideal": 96, "lost": 14, "new": 0}, "largest_shift_from_an_ideal_site_A": 1.61, "HSE06_gap_eV": 4.96}, "wurtzite": {"space_group": "P1", "a_b_c_A": [3.508, 3.686, 5.159], "volume_per_formula_unit_A3": 32.25, "mean_bond_A_and_coordination": {"Sr": [2.519, 5.3], "Be": [1.556, 3.0]}, "framework's_bonds": {"ideal": 64, "lost": 7, "new": 25}, "largest_shift_from_an_ideal_site_A": 2.06, "HSE06_gap_eV": 4.16}, "rock-salt SrO": {"space_group": "Fm-3m", "a_b_c_A": [5.142, 5.142, 5.142], "volume_per_formula_unit_A3": 33.99, "mean_bond_A_and_coordination": {"Sr": [2.571, 6.0]}, "framework's_bonds": {"ideal": 48, "lost": 0, "new": 0}, "largest_shift_from_an_ideal_site_A": 0.0, "HSE06_gap_eV": 4.81}, "wurtzite BeO": {"space_group": "P6_3mc", "a_b_c_A": [2.691, 2.691, 4.37], "volume_per_formula_unit_A3": 13.7, "mean_bond_A_and_coordination": {"Be": [1.645, 4.0]}, "framework's_bonds": {"ideal": 16, "lost": 0, "new": 0}, "largest_shift_from_an_ideal_site_A": 0.03, "HSE06_gap_eV": 9.6}}, "notes_on_the_results": {"doubts": ["From some starts the learned potential relaxed the rock-salt cell into another structure, which it put about 31 meV per formula unit lower, so that cell is probably only metastable.", "From one start the LDA relaxed the wurtzite cell into another structure, 43 meV per formula unit lower.", "From some starts the learned potential relaxed the wurtzite cell into another structure, which it put about 125 meV per formula unit lower, so that cell is probably only metastable.", "The wurtzite cell is at the edge of what counts as that phase, since in r²SCAN+rVV10, PBEsol and the LDA its bonds or its shape have changed by more than the search itself allowed."]}, "run_times": ["a search with the learned potential PET-MAD, 5 runs (8 to 32 atoms): 34 to 210 s each on 16 vCPUs (AMD EPYC, Intel Xeon).", "a search with the learned potential PET-MAD, 17 runs (32 atoms): 127 to 363 s each on 32 vCPUs (AMD EPYC, Intel Xeon).", "PBEsol relaxation in VASP, 24 runs (32 atoms): 99 to 772 s each on 32 vCPUs (AMD EPYC, Intel Xeon).", "PBEsol forces on displaced atoms in VASP, 14 runs (32 atoms): 1,161 to 2,782 s each on 32 vCPUs (AMD EPYC, Intel Xeon).", "r²SCAN+rVV10 relaxation in VASP, 14 runs (32 atoms): 487 to 1,472 s each on 32 vCPUs (AMD EPYC, Intel Xeon).", "PBEsol permittivity and Born charges by perturbation theory in VASP, 2 runs (32 atoms): 1,201 to 1,825 s each on 32 vCPUs (AMD EPYC, Intel Xeon).", "r²SCAN+rVV10 forces on displaced atoms in VASP, 11 runs (32 atoms): 609 to 1,356 s each on 32 vCPUs (AMD EPYC, Intel Xeon).", "LDA relaxation in VASP, 7 runs (32 atoms): 143 to 1,232 s each on 32 vCPUs (AMD EPYC, Intel Xeon).", "LDA forces on displaced atoms in VASP, 6 runs (32 atoms): 302 to 1,632 s each on 32 vCPUs (AMD EPYC, Intel Xeon).", "r²SCAN+rVV10 relaxation under constant forces in VASP, 2 runs (32 atoms): 1,045 to 1,142 s each on 32 vCPUs (AMD EPYC, Intel Xeon).", "PBEsol relaxation under constant forces in VASP, 2 runs (32 atoms): 427 to 554 s each on 32 vCPUs (AMD EPYC, Intel Xeon).", "LDA permittivity and Born charges by perturbation theory in VASP (32 atoms): 1,683 s on 32 vCPUs (Intel Xeon).", "LDA relaxation under constant forces in VASP, 2 runs (32 atoms): 312 to 334 s each on 32 vCPUs (Intel Xeon).", "r²SCAN+rVV10 levels on a fine mesh in VASP (32 atoms): 767 s on 32 vCPUs (Intel Xeon).", "PBEsol levels on a fine mesh in VASP, 4 runs (32 atoms): 388 to 646 s each on 32 vCPUs (AMD EPYC).", "LDA levels on a fine mesh in VASP (32 atoms): 535 s on 32 vCPUs (AMD EPYC).", "HSE06 single point in VASP, 5 runs (8 to 32 atoms): 30 to 1,663 s each on 32 vCPUs (AMD EPYC, Intel Xeon).", "dielectric-dependent hybrid single point in VASP (32 atoms): 1,851 s on 32 vCPUs (Intel Xeon).", "a relaxation with the learned potential PET-MAD, 2 runs (32 atoms): 52 to 58 s each on 8 vCPUs (AMD EPYC, Intel Xeon).", "PBEsol relaxation in VASP, 4 runs (8 to 16 atoms): 9 to 211 s each on 16 vCPUs (AMD EPYC).", "PBEsol forces on displaced atoms in VASP (16 atoms): 356 s on 16 vCPUs (AMD EPYC).", "r²SCAN+rVV10 relaxation in VASP, 2 runs (8 to 16 atoms): 57 to 925 s each on 16 vCPUs (AMD EPYC, Intel Xeon).", "PBEsol permittivity and Born charges by perturbation theory in VASP (16 atoms): 752 s on 16 vCPUs (AMD EPYC).", "r²SCAN+rVV10 forces on displaced atoms in VASP (16 atoms): 888 s on 16 vCPUs (AMD EPYC).", "LDA relaxation in VASP, 2 runs (8 to 16 atoms): 5 to 299 s each on 16 vCPUs (AMD EPYC, Intel Xeon).", "LDA forces on displaced atoms in VASP (16 atoms): 158 s on 16 vCPUs (Intel Xeon).", "PBEsol levels on a fine mesh in VASP, 2 runs (8 to 16 atoms): 25 to 141 s each on 16 vCPUs (AMD EPYC, Intel Xeon)."]}